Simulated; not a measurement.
{"formula": "Ca3PtAl3Ge2", "space_group": "P-62m", "property": "Bader charges", "method": {"name": "r²SCAN, with Bader's analysis of the density", "program": "our DFT code", "known_error": "In our tests on over 100 crystals, our DFT code's and VASP's mean charges of an element differed by 0.01 e in the median, and by about 0.3 e at most, in perchlorates, where our DFT code's match a calculation with all the electrons."}, "notes": ["A Bader charge is not an oxidation state: in a salt it's usually smaller, and in an alloy it also counts how the atoms share the space.", "Our own script averages the atoms' charges, and gives any maximum of the density on a bond between two like atoms of a non-metal or metalloid to those atoms.", "Electrons between the atoms, as in an electride, count as an atom's unless the density has a maximum there.", "The values leave out spin–orbit coupling."], "structure": {"cell": {"a": 6.96, "c": 4.338}, "sites": [["Ca", "3f", 0.4254, 0, 0], ["Pt", "1a", 0, 0, 0], ["Al", "3g", 0.7699, 0, 0.5], ["Ge", "2d", "1/3", "2/3", 0.5]], "relaxed_in": "r²SCAN", "starting_structure": "a calculated one from the Open Quantum Materials Database"}, "values": {"mean_charges_e": {"Ca": 1.34, "Pt": -3.56, "Al": 1.23, "Ge": -2.08}, "mean_basin_volumes_Å3": {"Ca": 13.3, "Pt": 38.5, "Al": 12.3, "Ge": 33.3}}, "ground_state": {"method": "r²SCAN", "program": "our DFT code", "energy_above_hull_meV_per_atom": 6, "magnetic_order": "none"}, "run_times": {"this_property": ["Our DFT code, r²SCAN single point with Bader charges (9 atoms, 588 k-points): 31 s on 4 vCPUs (AMD EPYC)."]}}